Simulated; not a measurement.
{"conductor": "Rh (fcc)", "boundary": "Σ5 (110)/(7-10)[001] asymmetric tilt boundary", "disorientation_deg": 36.9, "series": ["The resistance of grain boundaries in Rh (fcc): the misorientation of the (310) twin, on other planes through [001]", "The resistance of the Σ5 (110)/(7-10)[001] asymmetric tilt boundary in cubic conductors"], "method": "Landauer transmission at zero bias between two semi-infinite perfect crystals, from plane-wave PAW DFT in our DFT code, in r²SCAN, PBEsol and LAK (the meta-GGA of Lebeda, Aschebrock and Kümmel), all on one structure. The junction's potential comes from a slab of 187 atoms, with about 15 Å or more of each crystal, k-points that span 38 Å or more, a Gaussian smearing of 0.1 eV and no search for lower electronic states. The program then solved that slab again with Fermi–Dirac occupations at 300 K, on k-points that it chose for an error of 1% in the resistance (120 inequivalent ones in r²SCAN, where the table of runs counts the first run's). Each crystal's potential comes from a bulk run of its own. The plane waves fade out smoothly around 450 eV in r²SCAN, 360 eV in PBEsol and 570 eV in LAK. The conductance per area, G, is averaged over the electrons' energies at 300 K, with the atoms at rest, and is summed over 232 inequivalent k-points in r²SCAN, which the program refined. With G₁ and G₂ the perfect crystals' ballistic conductances, the specific resistance is 1/G − (1/G₁ + 1/G₂)/2, a formula that takes the arriving electrons' directions to be randomised. 1 fΩ m² is 10⁻¹⁵ Ω m².", "structure_found_by": "The clean boundary is flat, ordered and at 0 K. 4,501 trials on interatomic potentials, ranked by the learned potential PET-MAD, proposed its forms. r²SCAN relaxed the best in a periodic bicrystal, whose boundaries are about 14 Å apart, and this is the lowest that ended soundly, or the simplest that ties with it. It was then set between two perfect crystals at r²SCAN's lattice, which were held at the offset of that bicrystal's grains, and r²SCAN relaxed the 21 Å between them again, in a slab with about 7 Å or more of each.", "tests": "On 15 ordered grain boundaries in 11 conductors, 25 Å of each crystal in the slab changed the resistance by at most 0.5%. Relaxing a region about 10 Å thicker around each of those boundaries changed its resistance by at most 2%. As a second code, SIESTA with TBtrans repeated 200 of our smaller ordered boundaries in PBEsol, on the same structures and by the same formula. Of those, 95 had a guest, and 183 were drawn at random. It gave no result on 2 more. Our DFT code's whole resistance differed from SIESTA's by a median 1.3%, and by at most 20%.", "lab_check": "This method missed its lab check. As a share of what measured polycrystals show for each boundary crossed, which is itself uncertain by up to twofold, the median resistance of clean coincidence boundaries was about 90% in Al, 20% in Cu and 20% in Ni. Against less certain measurements it was about 50% in Au and 80% in Mo. Aluminium's coherent twin resisted 9 times as much as in its one measurement, in each of two programs. Earlier studies by this method missed too, as real boundaries in bulk metals resisted more than the calculated ones.", "doubts": ["Some of these results are doubtful; see the notes after them."], "results": {"r²SCAN": {"specific_resistance_fOhm_m2": 0.463, "conductance_per_fOhm_m2": 1.126, "perfect_crystal's_ballistic_conductance_per_fOhm_m2": {"lower grain": 2.32, "upper grain": 2.38}, "percent_of_channels_reflected": {"lower grain": 51.5, "upper grain": 52.7}, "percent_that_must_reflect_for_want_of_a_channel_at_the_same_wavevector_of_this_cell": {"lower grain": 3.0, "upper grain": 5.0}, "program's_estimate_of_the_k_sum's_error_in_the_conductance_percent": 0.7}, "PBEsol": {"specific_resistance_fOhm_m2": 0.476, "conductance_per_fOhm_m2": 1.105, "perfect_crystal's_ballistic_conductance_per_fOhm_m2": {"lower grain": 2.31, "upper grain": 2.36}, "percent_of_channels_reflected": {"lower grain": 52.1, "upper grain": 53.2}, "percent_that_must_reflect_for_want_of_a_channel_at_the_same_wavevector_of_this_cell": {"lower grain": 3.0, "upper grain": 5.0}, "program's_estimate_of_the_k_sum's_error_in_the_conductance_percent": 0.7}, "LAK": {"specific_resistance_fOhm_m2": 0.448, "conductance_per_fOhm_m2": 1.15, "perfect_crystal's_ballistic_conductance_per_fOhm_m2": {"lower grain": 2.34, "upper grain": 2.39}, "percent_of_channels_reflected": {"lower grain": 51.0, "upper grain": 52.0}, "percent_that_must_reflect_for_want_of_a_channel_at_the_same_wavevector_of_this_cell": {"lower grain": 3.0, "upper grain": 5.0}, "program's_estimate_of_the_k_sum's_error_in_the_conductance_percent": 0.7}}, "range_across_methods_as_percent_of_their_mean": 6.2, "resistivity_that_one_such_boundary_across_a_line_every_10_nm_would_add_uOhm_cm": {"r²SCAN": 4.63, "PBEsol": 4.76, "LAK": 4.48}, "copper_calculated_likewise": {"boundary": "Σ5 (110)/(7-10)[001] asymmetric tilt boundary", "specific_resistance_fOhm_m2": {"r²SCAN": 0.21, "PBEsol": 0.209, "LAK": 0.215}, "this_boundary's_over_that": {"r²SCAN": 2.2, "PBEsol": 2.3, "LAK": 2.1}}, "the_boundary": {"about": "In r²SCAN, for the clean boundary in the periodic bicrystal. A bond joins atoms within 3.24 Å. An atom is disturbed if its neighbours lie, as a root mean square, over a tenth of the shortest bond from their places in either grain.", "lattice_constants_A": [3.801, 3.801, 3.801], "energy_J_m2": 1.605, "excess_volume_A3_per_A2": 0.37, "repeat's_area_A2": 51.1, "the_boundary's_plane_is": "no mirror or glide plane", "disturbed_atoms_per_nm2": 35.2, "net_bonds_missing_per_nm2": 25.5, "shortest_distances_A": {"bicrystal": {"Rh–Rh": 2.4}, "bulk": {"Rh–Rh": 2.69}}}, "its_electrons": {"method": "r²SCAN", "percent_reflected_at_0.15_eV_below_the_Fermi_level_at_it_and_0.15_eV_above": [53, 52, 52], "least_and_most_Bader_charge_e": {"between_the_crystals": {"Rh": [-0.05, 0.03]}, "in_the_lower_crystal": {"Rh": 0.0}}}, "structure": {"repeat_in_the_plane_A": [[3.8006, 0.0, 0.0], [0.0, 13.4372, 0.0]], "lower_crystal": {"fills_the_heights_below_A": 3.067, "vectors_A": [[0.0, -2.6874, 0.0], [3.8006, 0.0, 0.0], [-1.9003, 1.3437, 1.3437]], "atoms_A": [["Rh", 1.9, 0.0, 6.426]]}, "atoms_between_A": [["Rh", 1.9, 10.751, 3.732], ["Rh", 1.9, 8.064, 3.732], ["Rh", 1.9, 5.378, 3.729], ["Rh", 1.9, 2.69, 3.729], ["Rh", 1.9, 0.001, 3.73], ["Rh", 0.0, 12.095, 5.088], ["Rh", 0.0, 9.41, 5.085], ["Rh", 0.0, 6.725, 5.085], ["Rh", 0.0, 4.038, 5.084], ["Rh", 0.0, 1.346, 5.074], ["Rh", 1.9, 5.382, 6.413], ["Rh", 1.9, 2.695, 6.417], ["Rh", 1.9, 0.003, 6.422], ["Rh", 1.9, 10.752, 6.428], ["Rh", 1.9, 8.066, 6.428], ["Rh", 0.0, 1.347, 7.748], ["Rh", 0.0, 9.412, 7.768], ["Rh", 0.0, 6.731, 7.775], ["Rh", 0.0, 4.041, 7.778], ["Rh", 0.0, 12.093, 7.776], ["Rh", 1.9, 5.394, 9.094], ["Rh", 1.9, 2.7, 9.098], ["Rh", 1.9, 0.001, 9.102], ["Rh", 1.9, 10.754, 9.121], ["Rh", 1.9, 8.073, 9.131], ["Rh", 0.0, 1.332, 10.399], ["Rh", 0.0, 4.043, 10.458], ["Rh", 0.0, 9.426, 10.452], ["Rh", 0.0, 6.742, 10.472], ["Rh", 0.0, 12.093, 10.471], ["Rh", 1.9, 5.377, 11.762], ["Rh", 1.9, 2.696, 11.779], ["Rh", 1.9, 13.406, 11.811], ["Rh", 1.9, 8.082, 11.835], ["Rh", 1.9, 10.758, 11.853], ["Rh", 0.0, 1.437, 12.953], ["Rh", 0.0, 9.391, 13.112], ["Rh", 0.0, 12.036, 13.149], ["Rh", 0.0, 6.768, 13.176], ["Rh", 0.0, 4.003, 13.201], ["Rh", 1.9, 5.503, 14.294], ["Rh", 1.9, 2.401, 14.519], ["Rh", 1.9, 8.12, 14.706], ["Rh", 0.0, 0.277, 15.06], ["Rh", 1.9, 11.834, 15.091], ["Rh", 0.0, 9.92, 15.49], ["Rh", 0.0, 6.309, 15.881], ["Rh", 1.9, 4.273, 16.358], ["Rh", 0.0, 2.475, 16.467], ["Rh", 1.9, 0.542, 16.782], ["Rh", 0.0, 12.041, 17.032], ["Rh", 1.9, 10.186, 17.249], ["Rh", 0.0, 8.323, 17.527], ["Rh", 1.9, 6.487, 17.769], ["Rh", 0.0, 4.578, 18.123], ["Rh", 1.9, 2.65, 18.404], ["Rh", 0.0, 0.795, 18.628], ["Rh", 1.9, 12.341, 18.905], ["Rh", 0.0, 10.454, 19.169], ["Rh", 1.9, 8.597, 19.406], ["Rh", 0.0, 6.719, 19.693], ["Rh", 1.9, 4.844, 19.954], ["Rh", 0.0, 2.947, 20.253], ["Rh", 1.9, 1.049, 20.536], ["Rh", 0.0, 12.631, 20.775], ["Rh", 1.9, 10.746, 21.044], ["Rh", 0.0, 8.859, 21.293], ["Rh", 1.9, 6.983, 21.573], ["Rh", 0.0, 5.102, 21.859], ["Rh", 1.9, 3.229, 22.109], ["Rh", 0.0, 1.34, 22.398], ["Rh", 1.9, 12.889, 22.666], ["Rh", 0.0, 11.01, 22.919], ["Rh", 1.9, 9.128, 23.189], ["Rh", 0.0, 7.248, 23.45], ["Rh", 1.9, 5.369, 23.73]], "upper_crystal": {"fills_the_heights_above_A": 23.865, "vectors_A": [[-3.8006, 0.0, 0.0], [0.0, -13.4372, 0.0], [1.9003, -1.8812, 0.2687]], "atoms_A": [["Rh", 0.0, -0.815, 20.774]]}}, "notes_on_the_results": {"doubts": ["In the transmission's longer slab r²SCAN leaves a force of 0.13 eV/Å on a relaxed atom."]}, "run_times": ["r²SCAN relaxation between two leads, in our DFT code (127 atoms): 13 s on one H200.", "r²SCAN transmission in our DFT code (187 atoms): 570 s on one H200.", "PBEsol transmission in our DFT code (187 atoms): 400 s on one H200.", "LAK transmission in our DFT code (187 atoms): 2,062 s on one H200."]}